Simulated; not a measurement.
{"formula": "Na3Y2(BO3)3", "space_group": "Amm2", "property": "relaxed structure and formation energy", "method": {"name": "r²SCAN", "program": "dft", "known_error": "On oxides and halides in our tests, it missed measured formation enthalpies by 0.07 eV per atom and volumes by 1% on average. Its competing phases and elements may have used any of our builds. Put on one zero, their energies agreed within 0.13 meV per atom in nine of ten, but about one magnetic run in fifty ended in another state."}, "notes": ["A learned potential took the relaxation's first steps, and DFT finished it. No distortion of lower symmetry was looked for, except any that an order of spins or orbitals brings, so the crystal may be unstable against one.", "The hull is built from a list of measured and predicted phases of these elements, in the same method. Most of those were relaxed by a learned potential and then loosely by DFT, which in a few left the potential's cell as it was.", "In our tests the cohesive energies of 22 transition metals missed by 0.4 eV per atom on average, and a compound carries its elements' errors in proportion.", "A label such as Na1 counts that element's sites, in the structure's order.", "The formation energy is relative to bcc Na, hcp Y (ferromagnetic in r²SCAN, unlike the real metal; the moments lower that metal by about 40 meV per Y atom), α-rhombohedral B and O₂ molecules.", "Our list of phases has no other structure of this formula, so none was compared.", "The gap in r²SCAN is typically 20 to 30% too narrow, by our tests."], "structure": {"cell": {"a": 5.059, "b": 10.964, "c": 6.768}, "sites": [["Na", "2a", 0, 0, 0], ["Na", "2a", 0, 0, 0.4494], ["Na", "2b", 0.5, 0, 0.6959], ["Y", "4e", 0.5, 0.2101, 0.333], ["B", "2b", 0.5, 0, 0.1122], ["B", "4d", 0, 0.2235, 0.6558], ["O", "2b", 0.5, 0, 0.3172], ["O", "4d", 0, 0.1619, 0.2342], ["O", "4e", 0.5, 0.1089, 0.0145], ["O", "8f", 0.2377, 0.1646, 0.6247]], "relaxed_in": "r²SCAN", "before_relaxation": {"source": "a guess, made by putting other elements into another crystal's structure, and relaxing or resizing it with learned potentials", "space_group": "Amm2", "cell": {"a": 5.061, "b": 10.926, "c": 6.788}, "sites": [["Na", "2a", 0, 0, 0], ["Na", "2a", 0, 0, 0.4452], ["Na", "2b", 0.5, 0, 0.6912], ["Y", "4e", 0.5, 0.2105, 0.3269], ["B", "2b", 0.5, 0, 0.1072], ["B", "4d", 0, 0.2231, 0.6506], ["O", "2b", 0.5, 0, 0.3114], ["O", "4d", 0, 0.1623, 0.2297], ["O", "4e", 0.5, 0.109, 0.0093], ["O", "8f", 0.2375, 0.1639, 0.6192]]}}, "values": {"formation_energy_eV_per_atom": -2.883, "energy_above_hull_meV_per_atom": 12, "cohesive_energy_eV_per_atom": 6.15, "band_gap_eV": 4.63, "gap_is_direct": true, "least_direct_gap_eV": 4.63, "density_g_per_cm3": 3.74, "volume_Å3_per_atom": 11.04, "magnetic_order": "none", "dimensions_of_bonding": 3, "is_polar": true, "nearest_neighbours_Å": {"B–O": 1.36, "Na–O": 2.29, "Y–O": 2.31}, "neighbours": {"Na1": "6 O (2 at 2.38 and 4 at 2.80 Å, the nearest two 96° apart) [6 more O at 3.32 to 3.34 Å]", "Na2": "8 O (2 at 2.30, 4 at 2.47 and 2 at 2.68 Å)", "Na3": "7 O (4 at 2.29, 2 at 2.47 and 1 at 2.56 Å)", "Y": "9 O at 2.31 to 2.67 Å", "B1 and B2": "3 O at 1.36 to 1.39 Å", "O1": "1 B at 1.39 Å, 2 Y at 2.31 Å and 3 Na (1 at 2.56 and 2 at 2.68 Å)", "O2": "1 B at 1.36 Å, 2 Na at 2.30 and 2.38 Å and 2 Y at 2.67 Å", "O3": "1 B at 1.36 Å, 2 Y at 2.33 and 2.42 Å and 3 Na (1 at 2.47 and 2 at 2.80 Å)", "O4": "1 B at 1.38 Å, 2 Na at 2.29 and 2.47 Å and 2 Y at 2.37 and 2.43 Å"}, "shortest_distances_of_other_pairs_Å": {"Na–B": 2.64, "Y–B": 2.75, "Na–Na": 3.03, "Na–Y": 3.31, "Y–Y": 3.5}, "lowest_mixture_of_other_formulas": [{"formula": "Na3Y(BO3)2", "space_group": "P2_1/c", "share_of_atoms": 0.706, "formation_energy_eV_per_atom": -2.695, "structure_is_from": "the Materials Project"}, {"formula": "YBO3", "space_group": "Cmcm", "share_of_atoms": 0.294, "formation_energy_eV_per_atom": -3.377, "structure_is_from": "the Materials Project"}], "energy_above_that_mixture_meV_per_atom": 12}, "notes_on_the_results": {"notes": ["Through its 6 O, Na1 shares edges with 5 Na, 4 Y and 2 B, and corners with 4 Y and 2 B. Through its 8 O, Na2 shares faces with 2 Na and 4 Y, edges with 1 Na and 2 B, and corners with 2 Na, 4 Y and 4 B. Through its 7 O, Na3 shares faces with 2 Na and 4 Y, edges with 2 Na and 1 B, and corners with 2 Y and 5 B. Through its 9 O, Y shares faces with 4 Na and 2 Y, edges with 2 Na and 3 B, and corners with 5 Na, 3 Y and 3 B. Through its 3 O, B1 shares edges with 3 Na and 2 Y, and corners with 3 Na and 2 Y. Through its 3 O, B2 shares edges with 1 Na and 2 Y, and corners with 4 Na and 2 Y.", "The relaxed crystal is itself among the listed phases, one built by analogy with a form of Na₃La₂B₃O₉.", "No moments survive from a start with parallel spins.", "The band gap is direct, at Γ."]}, "run_times": {"relaxation_and_ground_state": ["The learned potential PET-MAD, first guess at the structure, which DFT may not use (17 atoms): 19 s on 4 vCPUs (AMD EPYC).", "r²SCAN single point, 2 runs (17 atoms): 25 s (75 k-points, spin-polarised) and 28 s (192 k-points) on 4 vCPUs (Intel Xeon).", "r²SCAN relaxation (17 atoms, 75 k-points, 5 steps): 9 s on 16 vCPUs (Intel Xeon).", "r²SCAN single point with band energies (17 atoms, 75 k-points, bands at 58 k-points): 11 s on 16 vCPUs (Intel Xeon).", "r²SCAN single point with band energies (17 atoms, 75 k-points, bands at 4 k-points): 15 s on 4 vCPUs (Intel Xeon).", "Together these used 11 vCPU-minutes."]}}